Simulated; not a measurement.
{"title": "On α-AlF₃(01-12) at its fivefold site, one Al atom takes 1 en", "sort": "ligand addition", "process": "A model of a step in thermal atomic layer etching. Materials and reagents are varied systematically, so this pair needn't be a known or workable etch.", "surface": "α-AlF₃(01-12) at its fivefold site. The reacting atom is one of the top Al atoms, chosen for its low coordination. It starts with 5 F as neighbours, of which no F is terminal.", "notation": "Each energy is that of its equation's right side less the left, so it's negative where energy is released. What isn't in square brackets is a gas. en is ethylenediamine.", "series": [{"series": "On fluorides and fluorinated surfaces, a metal atom takes 1 en", "what_changes": "the surface", "here": "α-AlF₃(01-12) at its fivefold site"}, {"series": "On surfaces of AlF₃, a metal atom takes 1 en", "what_changes": "the face or the site", "here": "α-AlF₃(01-12) at its fivefold site"}, {"series": "On α-AlF₃(01-12) at its fivefold site, one Al atom takes 1 of a neutral base", "what_changes": "the ligand", "here": "en"}], "method": {"slab": "The slab was cut from the crystal, at r²SCAN+rVV10's lattice, as a stoichiometric and nonpolar one whose ending the learned potential PET-MAD chose. Both its sides were relaxed in r²SCAN+rVV10 before its lowest atoms were held. For this record DFT relaxed all but the 56 held atoms of the slab's 192 (Al₄₈F₁₄₄), in a periodic cell of 13.87 by 13.87 Å at 88° (1.92 nm²) that is 30 Å high.", "dft": "Plane-wave PAW DFT in our DFT code, with a cutoff of 570 eV (around which the plane waves fade out), the Γ point alone, Gaussian smearing of 0.02 eV and a dipole correction. Each gas is one molecule in a box, at the same cutoff. Structures were converged on r²SCAN+rVV10's own forces, to 0.03 eV/Å unless a doubt says otherwise, by our optimiser, in which a learned potential only chooses the next point. Each energy is then a single point with a search for lower electronic states, magnetic ones included. The values in HSE06-D3(BJ), rev-vdW-DF2, RPBE and ωB97M-V are such single points on r²SCAN+rVV10's structures, and not those methods' own minima or saddles. RPBE has no dispersion term, so can put a state that dispersion binds, as it does a large adsorbed molecule, far too high.", "search": "Each changed surface was searched with the potential PET-MAD-S 1.6, learned from r²SCAN without spin, with D3(BJ) added, in 288 to 576 relaxations from random starts, short hot dynamics, ligands placed anew and hops of anions. Only forms in which every ligand is whole and bonded to the reacting atom, and no other metal atom has moved by over 1.6 Å, were counted. Those counts include a deeper search, from new starts and with more moves of anions, for the surface without its Al atom and 3 F. For the surface with 1 en on its Al atom, DFT also relaxed a form that was found from another start. The vacancy was also searched without the limit on moves. More starts were then made from these states' forms and their relatives' (with other ligands, or more or fewer, on this slab or a like one), and most were first relaxed and ranked with a second learned potential. Such a start led DFT to the given form of [the surface without its Al atom and 3 F, with its other metal atoms free to change sites]. This record's counts and times leave out that ranking, and the starts that weren't kept. Molecules' shapes and spins were searched with the learned potential OrbMol-v2. DFT relaxed the lowest one or few of each, and its own lowest is given. A lower form may exist.", "crystal": "The bulk crystal is AlF₃ in the space group R-3c, relaxed in r²SCAN+rVV10, with a 5×5×5 mesh of k-points."}, "known_errors": ["This sort of step hasn't been checked against measurements on surfaces.", "A search with twice the effort and another seed led DFT to a form of one of the changed surfaces over 0.1 eV lower in 11 of 46 repeated cases (by up to 1.33 eV). Those repeats were made without any deeper search. On halides, slabs with 1.5 to 2.1 times the atoms changed 12 cases' energies by 0.076 eV on average (2.1% of their mean size), and by at most 0.22. VASP, on the same structures and where it found the same total moments, changed 26 cases' energies by 0.035 eV on average (1.3% of their mean size), and by at most 0.18. A finer k-mesh changed 24 cases' energies by 0.007 eV on average (0.2% of their mean size), and by at most 0.08.", "With two or more ligands on the atom, one search alone can miss a far lower form. ", "Molecules and crystals passed our check of the changes between like cases, against measured or tabulated enthalpies, which include the vibrations that these energies lack. r²SCAN+rVV10's mean errors, with their shares of the enthalpies' mean size, were 0.17 eV (5%) for 19 sublimations of halides, 0.10 eV (9%) for 13 gaseous dimers and adducts, 0.31 eV (33%) for 9 gas reactions that each exchange two to four F for Cl (half of it from InF₃ alone) and 0.33 eV (35%) for 4 reactions that form gaseous acetylacetonates. In the first two groups its values mostly lie above the enthalpies. On r²SCAN+rVV10's structures the four shares were 4, 8, 50 and 52% in HSE06-D3(BJ); 11, 10, 39 and 46% in rev-vdW-DF2; 43, 42, 41 and 53% in RPBE; 4, 5, 35 and 24% in ωB97M-V.", "Energies are electronic ones, extrapolated to no smearing, with no zero-point, thermal or entropy terms and no spin–orbit coupling. They hold for this slab and coverage, and the slab's size wasn't varied for this case.", "These are differences between minima. No barrier was calculated, nor any decomposition of the ligands, and each gas is the one written molecule, though some would condense or form larger ones."], "values": [{"quantity": "energy to take up the last ligand", "definition": "[the starting surface] + en → [the surface with 1 en on its Al atom]", "eV": {"r²SCAN+rVV10": -4.0, "HSE06-D3(BJ)": -3.79, "rev-vdW-DF2": -3.64, "RPBE": -2.26, "ωB97M-V": -3.91}, "agreement": "The 4 methods with dispersion agree on the sign, and span 0.36 eV, or 9% of r²SCAN+rVV10's value. RPBE, without dispersion, has the same sign as r²SCAN+rVV10."}, {"quantity": "energy for the atom to leave with its ligands", "definition": "[the surface with 1 en on its Al atom] → [the surface without its Al atom and 3 F] + AlF₃(en)", "eV": {"r²SCAN+rVV10": 7.5, "HSE06-D3(BJ)": 6.93, "rev-vdW-DF2": 6.44, "RPBE": 3.97, "ωB97M-V": 7.27}, "agreement": "The 4 methods with dispersion agree on the sign, and span 1.06 eV, or 14% of r²SCAN+rVV10's value. RPBE, without dispersion, has the same sign as r²SCAN+rVV10."}, {"quantity": "energy for the atom to leave as its plain halide", "definition": "[the starting surface] → [the surface without its Al atom and 3 F] + AlF₃", "eV": {"r²SCAN+rVV10": 5.7, "HSE06-D3(BJ)": 5.23, "rev-vdW-DF2": 4.76, "RPBE": 3.24, "ωB97M-V": 5.46}, "agreement": "The 4 methods with dispersion agree on the sign, and span 0.94 eV, or 16% of r²SCAN+rVV10's value. RPBE, without dispersion, has the same sign as r²SCAN+rVV10."}, {"quantity": "energy of the whole removal from this site", "definition": "[the starting surface] + en → [the surface without its Al atom and 3 F] + AlF₃(en)", "eV": {"r²SCAN+rVV10": 3.5, "HSE06-D3(BJ)": 3.14, "rev-vdW-DF2": 2.81, "RPBE": 1.7, "ωB97M-V": 3.36}, "agreement": "The 4 methods with dispersion agree on the sign, and span 0.69 eV, or 20% of r²SCAN+rVV10's value. RPBE, without dispersion, has the same sign as r²SCAN+rVV10."}, {"quantity": "energy of the vacancy's healing", "definition": "[the surface without its Al atom and 3 F] → [the surface without its Al atom and 3 F, with its other metal atoms free to change sites]", "eV": {"r²SCAN+rVV10": -0.71, "HSE06-D3(BJ)": -0.54, "rev-vdW-DF2": -0.72, "RPBE": -0.78, "ωB97M-V": -0.74}, "agreement": "The 4 methods with dispersion agree on the sign, and span 0.20 eV, or 28% of r²SCAN+rVV10's value. RPBE, without dispersion, has the same sign as r²SCAN+rVV10."}, {"quantity": "energy of the whole removal from the bulk crystal", "definition": "[one Al atom's share of the bulk crystal] + en → AlF₃(en)", "eV": {"r²SCAN+rVV10": 1.24, "HSE06-D3(BJ)": 1.05, "rev-vdW-DF2": 0.88, "RPBE": 0.28, "ωB97M-V": 1.15}, "agreement": "The 4 methods with dispersion agree on the sign, and span 0.36 eV, or 29% of r²SCAN+rVV10's value. RPBE, without dispersion, has the same sign as r²SCAN+rVV10."}], "notes": ["With 1 en, 1 of the surface's own F has gone to a new site, and that state's energy includes this, on which the methods can differ much.", "The energies of leaving and removal are to the vacancy at the atom's own site. Adding the energy of healing gives them once its neighbours have moved."], "states": {"about": "All of these are r²SCAN+rVV10's, unless a key names another method. An atom's number is its place in the cell, and a bonded neighbour is any atom within about 1.3 times the sum of the covalent radii. A slab's gap and edges are those of the whole thin slab at its k-points, surface states and underside included, so they aren't the material's own. Where a molecule has no bound empty level, its LUMO is a state of its box. The dipole is the whole cell's, and is positive where its positive end is on top. Numbers differ from state to state. Positions are those of the reacting atom, its ligands and their bonded neighbours, or of the atoms around a vacancy, with the vacuum along +z.", "each": [{"state": "the starting surface", "formula": "Al₄₈F₁₄₄", "bonded_neighbours_Å": {"Al16": "F102 1.73, F103 1.75, F101 1.76, F100 1.76, F104 1.76"}, "bonds_that_tie_it_to_the_surface_Å": {"Al16": [1.73, 1.75, 1.76, 1.76, 1.76]}, "bader_charges_e": {"Al16": 2.66}, "gap_eV": {"r²SCAN+rVV10": 6.76, "HSE06-D3(BJ)": 8.2}, "band_edges_from_the_vacuum_eV": {"r²SCAN+rVV10": {"highest_filled": -10.18, "lowest_empty": -3.42}, "HSE06-D3(BJ)": {"highest_filled": -11.37, "lowest_empty": -3.17}}, "dipole_e_Å": 0.0, "positions_Å": "Al16 10.92 3.88 14.53; F100 12.66 4.09 14.42; F101 10.80 5.52 15.13; F102 10.51 4.20 12.88; F103 9.29 3.56 15.10; F104 11.20 2.14 14.41"}, {"state": "the surface with 1 en on its Al atom", "formula": "Al₄₈C₂H₈N₂F₁₄₄", "other_starts_relaxed_by_dft_lie_higher_by_eV": [0.65, 1.2, 1.23, 1.26], "bonded_neighbours_Å": {"Al16": "F101 1.78, F100 1.79, F103 1.79, F102 1.81, F104 1.82, N196 1.98"}, "bonds_that_tie_it_to_the_surface_Å": {"Al16": [1.78, 1.79, 1.79, 1.81, 1.82]}, "ligands'_bonds_to_metal_atoms_Å": ["en: N193–Al36 1.98, N196–Al16 1.98"], "rise_from_its_starting_place_Å": 0.15, "bader_charges_e": {"Al16": 2.64, "N193": -1.27, "N196": -1.26, "sum over the ligands": 0.1}, "gap_eV": {"r²SCAN+rVV10": 6.65, "HSE06-D3(BJ)": 7.99}, "band_edges_from_the_vacuum_eV": {"r²SCAN+rVV10": {"highest_filled": -8.82, "lowest_empty": -2.17}, "HSE06-D3(BJ)": {"highest_filled": -9.93, "lowest_empty": -1.93}}, "dipole_e_Å": 1.4, "positions_Å": "Al16 11.00 3.84 14.68; Al36 7.55 3.82 14.84; F100 12.73 4.13 14.35; F101 10.72 5.58 14.97; F102 10.62 4.14 12.94; F103 9.27 3.42 14.86; F104 11.29 2.07 14.34; N193 7.71 4.24 16.76; C194 8.80 3.59 17.58; C195 10.17 4.28 17.53; N196 11.18 3.61 16.64; H197 6.83 4.05 17.24; H198 7.83 5.28 16.81; H199 8.47 3.61 18.62; H200 8.89 2.54 17.29; H201 10.58 4.28 18.54; H202 10.08 5.33 17.22; H203 12.11 3.94 16.90; H204 11.16 2.61 16.85"}, {"state": "en", "formula": "C₂H₈N₂", "other_starts_relaxed_by_dft_lie_higher_by_eV": [0.15], "bader_charges_e": {"N4": -1.04}}, {"state": "the surface without its Al atom and 3 F", "formula": "Al₄₇F₁₄₁", "other_starts_relaxed_by_dft_lie_higher_by_eV": [0.11, 0.18, 0.31], "bonded_neighbours_Å": {"F100": "Al14 1.70", "F101": "Al17 1.64", "Al35": "F176 1.64, F146 1.74, F91 1.78, F103 1.85, F141 1.87", "Al15": "F174 1.64, F98 1.77, F97 1.80, F99 1.82, F137 1.84", "Al17": "F101 1.64, F60 1.76, F114 1.81, F64 1.83, F102 1.83", "Al44": "F179 1.64, F171 1.72, F166 1.77, F167 1.85, F172 1.88", "F99": "Al43 1.78, Al15 1.82", "Al43": "F170 1.73, F168 1.75, F172 1.76, F169 1.77, F99 1.78"}, "gap_eV": {"r²SCAN+rVV10": 6.02, "HSE06-D3(BJ)": 7.42}, "dipole_e_Å": 0.46, "positions_Å": "Al15 11.12 7.30 14.75; Al17 10.87 0.34 14.80; Al35 7.53 3.87 14.70; Al43 14.56 7.33 14.50; Al44 14.53 3.80 14.86; F99 12.89 7.02 15.03; F100 10.51 4.28 12.85; F101 11.01 1.89 15.33"}, {"state": "AlF₃(en)", "formula": "AlC₂H₈N₂F₃", "bonded_neighbours_Å": {"Al1": "F4 1.68, F3 1.68, F2 1.69, N8 2.06, N5 2.20"}, "bader_charges_e": {"Al1": 2.6, "F2": -0.89, "F3": -0.89, "F4": -0.89, "N5": -1.14, "N8": -1.19}, "homo_lumo_gap_eV": {"r²SCAN+rVV10": 6.56, "HSE06-D3(BJ)": 7.14}, "positions_Å": "Al1 7.04 8.49 7.87; F2 6.14 7.37 6.98; F3 6.93 9.92 6.99; F4 6.49 8.28 9.45; N5 8.71 9.52 8.86; C6 9.95 9.27 8.13; C7 9.98 7.78 7.81; N8 8.68 7.45 7.20; H9 8.76 9.23 9.83; H10 8.45 10.50 8.84; H11 9.91 9.84 7.20; H12 10.86 9.56 8.67; H13 10.82 7.52 7.17; H14 10.06 7.21 8.73; H15 8.45 6.46 7.27; H16 8.67 7.66 6.20"}, {"state": "AlF₃", "formula": "AlF₃", "bonded_neighbours_Å": {"Al1": "F4 1.63, F3 1.63, F2 1.63"}, "bader_charges_e": {"Al1": 2.6, "F4": -0.87}}, {"state": "the surface without its Al atom and 3 F, with its other metal atoms free to change sites", "formula": "Al₄₇F₁₄₁", "other_starts_relaxed_by_dft_lie_higher_by_eV": [0.34, 0.46, 0.76, 0.89], "bonded_neighbours_Å": {"Al44": "F101 1.77, F100 1.78, F99 1.81, F91 1.90, F102 1.93, F142 1.97", "F102": "Al17 1.89, Al44 1.93", "F99": "Al44 1.81, Al15 1.90", "F100": "Al44 1.78, Al14 1.80", "F101": "Al44 1.77, Al35 1.84", "Al35": "F177 1.63, F175 1.81, F104 1.82, F178 1.83, F101 1.84", "Al16": "F136 1.76, F149 1.78, F105 1.80, F178 1.82, F104 1.82, F103 1.83", "Al33": "F171 1.63, F148 1.77, F147 1.80, F172 1.81, F166 1.89"}, "gap_eV": {"r²SCAN+rVV10": 6.68, "HSE06-D3(BJ)": 8.1}, "dipole_e_Å": 0.27}]}, "run_times": ["r²SCAN+rVV10 relaxation in our DFT code, with the learned potential PET-MAD choosing the steps, 15 runs (188 to 204 atoms): 57 to 639 s each on 16 vCPUs (AMD EPYC, AMD EPYC 9755, Intel Xeon, Intel Xeon 6975P-C).", "r²SCAN+rVV10 single point in our DFT code, with a search for lower electronic states, 15 runs (188 to 204 atoms): 75 to 551 s each on 16 vCPUs (AMD EPYC, AMD EPYC 9755, Intel Xeon, Intel Xeon 6975P-C).", "search for low forms with the learned potential PET-MAD and D3(BJ), 3 runs (188 to 204 atoms): 4,120 to 7,490 s each on 16 vCPUs (AMD EPYC, Intel Xeon).", "search for low forms with the learned potential PET-MAD and D3(BJ), 3 runs (188 to 192 atoms): 2,976 to 3,801 s each on 32 vCPUs (AMD EPYC).", "rev-vdW-DF2 single point in our DFT code, with a search for lower electronic states, 4 runs (188 to 204 atoms): 57 to 162 s each on 16 vCPUs (AMD EPYC, AMD EPYC 9755).", "RPBE single point in our DFT code, with a search for lower electronic states, 4 runs (188 to 204 atoms): 40 to 109 s each on 16 vCPUs (AMD EPYC, AMD EPYC 9755).", "HSE06-D3(BJ) single point in our DFT code, with a search for lower electronic states, 2 runs (188 to 192 atoms): 16 to 24 s each on one H200.", "ωB97M-V single point in our DFT code, with a search for lower electronic states, 2 runs (188 to 192 atoms): 45 to 52 s each on one H200.", "HSE06-D3(BJ) single point in our DFT code, with a search for lower electronic states, 2 runs (188 to 204 atoms): 29 s each on one H100.", "ωB97M-V single point in our DFT code, with a search for lower electronic states, 2 runs (188 to 204 atoms): 46 to 55 s each on one H100.", "search for a molecule's low forms with the learned potential OrbMol-v2, 3 runs (4 to 16 atoms): 21 to 38 s each on 8 vCPUs (AMD EPYC, Intel Xeon).", "r²SCAN+rVV10 relaxation of a molecule in our DFT code, with the learned potential OrbMol-v2 choosing the steps, 4 runs (4 to 16 atoms): 13 to 33 s each on 16 vCPUs (AMD EPYC).", "r²SCAN+rVV10 single point of a molecule in our DFT code, with a search for lower electronic states, 4 runs (4 to 16 atoms): 29 to 108 s each on 8 vCPUs (AMD EPYC, Intel Xeon).", "rev-vdW-DF2 single point of a molecule in our DFT code, with a search for lower electronic states, 3 runs (4 to 16 atoms): 18 to 65 s each on 8 vCPUs (AMD EPYC, Intel Xeon).", "RPBE single point of a molecule in our DFT code, with a search for lower electronic states, 3 runs (4 to 16 atoms): 10 to 38 s each on 8 vCPUs (AMD EPYC, Intel Xeon).", "HSE06-D3(BJ) single point of a molecule in our DFT code, with a search for lower electronic states, 2 runs (4 to 12 atoms): 20 to 32 s each on 8 vCPUs (AMD EPYC).", "ωB97M-V single point of a molecule in our DFT code, with a search for lower electronic states, 2 runs (4 to 12 atoms): 63 to 86 s each on 8 vCPUs (AMD EPYC).", "HSE06-D3(BJ) single point of a molecule in our DFT code, with a search for lower electronic states (16 atoms): 13 s on one H100.", "ωB97M-V single point of a molecule in our DFT code, with a search for lower electronic states (16 atoms): 17 s on one H100.", "r²SCAN+rVV10 single point of the bulk crystal in our DFT code, with a search for lower electronic states (8 atoms): 4 s on 16 vCPUs (AMD EPYC).", "rev-vdW-DF2 single point of the bulk crystal in our DFT code, with a search for lower electronic states (8 atoms): 4 s on 16 vCPUs (AMD EPYC).", "RPBE single point of the bulk crystal in our DFT code, with a search for lower electronic states (8 atoms): 3 s on 16 vCPUs (AMD EPYC).", "HSE06-D3(BJ) single point of the bulk crystal in our DFT code, with a search for lower electronic states (8 atoms): 42 s on 16 vCPUs (AMD EPYC).", "ωB97M-V single point of the bulk crystal in our DFT code, with a search for lower electronic states (8 atoms): 23 s on one H200."]}